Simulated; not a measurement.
{"title": "Selective deposition: Mo(CO)₆ [hexacarbonylmolybdenum] on a layer of the inhibitor SiMe₂(nOct)(NMe₂) [(dimethylamino)dimethyl(octyl)silane] on amorphous Al₂O₃ with 7.2 OH per nm²", "layer": {"each_molecule_binds_by": "SiMe₂(nOct)(NMe₂) + H* → SiC₁₀H₂₃* + C₂H₇N", "molecules_in_the_full_cell": 3, "molecules_per_nm2": 2.7, "note": "The layer is taken as given here, whether or not it would form and last at a process's temperature."}, "notation": "A star marks what is bound to the surface, and an inhibitor's group is written as its formula in square brackets.", "series": [{"series": "Selective deposition: Mo(CO)₆ [hexacarbonylmolybdenum] on a layer of SiMe₂(nOct)(NMe₂) [(dimethylamino)dimethyl(octyl)silane] on each surface", "what_changes": "the surface"}, {"series": "Selective deposition: each precursor on a layer of SiMe₂(nOct)(NMe₂) [(dimethylamino)dimethyl(octyl)silane] on amorphous Al₂O₃ with 7.2 OH per nm²", "what_changes": "the precursor"}, {"series": "Selective deposition: Mo(CO)₆ [hexacarbonylmolybdenum] on a layer of each inhibitor on amorphous Al₂O₃ with 7.2 OH per nm²", "what_changes": "the inhibitor"}], "method": {"slab": "The slab was cut from a glass that the learned potential PET-MAD-S 1.6 quenched from the melt, and that r²SCAN+rVV10 relaxed to zero stress. Its lower part is held, and carries three split water molecules. That potential placed the water, and annealed the slab, and r²SCAN+rVV10 then chose among several forms. Learned potentials proposed the layer's packing. For this record DFT relaxed all but the 52 held atoms of the slab's 210 (Al₃₆Si₃C₃₀H₈₀O₆₁), in a periodic cell of 10.36 by 10.70 Å at 90° (1.11 nm²) that is 35 Å high. Those atoms and that height are the full layer's.", "dft": "Plane-wave PAW DFT, with a cutoff of 540 eV (around which the plane waves fade out), the Γ point alone, Gaussian smearing of 0.01 eV and a dipole correction. Each gas is one molecule in a box, at the same cutoff. Structures were converged on r²SCAN+rVV10's own forces, to 0.05 eV/Å, or at worst 0.1, unless a doubt says otherwise, by our optimiser, in which a learned potential only chooses the next point. Each energy is then a single point with a search for lower electronic states, magnetic ones included. The values in HSE06-D3(BJ), optB88-vdW, rev-vdW-DF2 and ωB97M-V are such single points on r²SCAN+rVV10's structures, and not those methods' own minima or saddles.", "search": "The structures were proposed by the potential PET-MAD (PET-MAD-S 1.6, learned from r²SCAN without spin), with D3(BJ) added. For binding, the whole precursor was dropped on the layer from up to 28 starts, and the lowest were briefly annealed with the layer. A reaction's own start counts as bound too, unless the potential's way in to it has a hump that would hinder it. A lower start behind such a hump is noted, or listed as a reaction if it binds by over 1.8 eV. Each search's energies count from the lowest, in DFT, of a few forms of the layer alone, among them any lower one that it had itself made. These reactions were searched, unless a note says otherwise: up to three sorts with the face itself, at the roomiest places that the layer leaves, and the likeliest of a few sorts of attack on the inhibitor. For each, the precursor was lowered into the layer from up to 28 starts, held with its bonds half made, and annealed. The lowest structures were climbed to saddles, or scanned along those bonds. Where the top was low, the precursor was also drawn back out by stages, to look for a higher point on its way in. DFT then converged the best path's top and its products, but didn't follow the path between them. A saddle has a negative curvature in DFT along the reacting bonds, and may have soft unstable motions besides. Where none was reached, the top is a structure that springs held, without the springs' energy, which can lie above or below the true saddle. Where the way in has a top too, the values are for the one whose free energy at 500 K is estimated to be higher, and each rate takes whichever is higher by its own method and temperature. A second learned potential also annealed some of the best structures, and its structure is used where DFT found that clearly lower. A lower pose or path, or another reaction altogether, may exist.", "states": "All of these are r²SCAN+rVV10's, unless a key names another method. An atom's number is its place in the cell, and a bonded neighbour is any atom within about 1.3 times the sum of the covalent radii, which at a saddle can be a mere contact. Energies count from the surface before the step, with any arriving gas far away. A slab's gap and edges are those of the whole thin slab at its k-points, surface states and underside included, so they aren't the material's own. The dipole is the whole cell's, and is positive where its positive end is on top. The room above a site is the mean distance to the inhibitors' nearest heavy atom from points 1.5, 3 and 4.5 Å above it, each counted up to 6 Å. Positions are those of the precursor and the atoms that hold it, with the vacuum along +z.", "rates": "Rates are by transition-state theory, from each named method's energies on r²SCAN+rVV10's structures, with a value for each temperature. The spread is the range of the methods' logarithms. rev-vdW-DF2 and optB88-vdW are close kin, so their agreement shows little. Gases are ideal, with their translation, rigid rotation, symmetry number and spin. Estimated vibrations come from a rule of ours, which turns a gas's rigid motions into soft vibrations and is fitted to calculated ones, so their prefactors are only typical ones. On 919 calculated states, most of them outside that fit, it misses the free energy's thermal part by 12% on average (about 13-fold in a rate at 280 °C), and by far more with bulky ligands, so it's shifted to match a like calculated state where there is one. For a bulky precursor that is bonded or reacting on an insulator's layer, that shift instead comes from fits of ours to how tightly its structure is held, made on about 4,000 calculated states. With each face left out in turn, they miss those states' thermal part by 5% on average (about threefold in a rate at 250 °C). They're less sure in the most crowded states, and at a top that is no saddle. Every site is taken to cover 0.2 nm², to match the calculated one, to ignore its neighbours and to trap each molecule that strikes it while it's empty. Desorption follows from that by detailed balance. “At once” marks a constant over kT/h, about 10¹³ s⁻¹, where this theory fails and no spread is given. A reaction's rate is how fast an unreacted site is converted for good, if that were its only reaction. A product can fall back until its by-product leaves, or until a further step uses it up, which is assumed to take a second. Only the time that a site spends unreacted is counted, so a rate can exceed that step's. The rate includes the wait for a molecule, so it can't exceed the collisions, and methods that all reach that limit may still differ on the barrier. Tunnelling, other conformers and a weakly bound molecule's free gliding are left out, so the spread isn't the whole error. These are single steps on an ideal face, and not rates of growth."}, "known_errors": ["This method's transition states missed our check against measurements: r²SCAN+rVV10 put 18 of 19, mostly of small molecules on silicon and metals, lower against the gas than experiments do, and was off by 0.38 eV on average (76% of their mean size, or 3.7 decades in a rate at 250 °C), and rev-vdW-DF2 by 0.30 eV (59%). A second check judged r²SCAN+rVV10's mean errors by pass marks that we fixed beforehand. Its measurements are mostly of small molecules, and its desorptions mostly of weakly bound ones, near 200 K. The 55 free-energy barriers to desorption from metals were 22% off, mostly too high, which passes, but is no better than guessing one value for all (rev-vdW-DF2 was 30% off, mostly too low, and misses). Without Au and Ag r²SCAN+rVV10's error is 32%, which would miss. The 31 on bare oxides and graphite were 18% off, which passes (rev-vdW-DF2 was 29% off, and misses). The 20 prefactors of desorption were 1.5 decades off, mostly too high, which only just passes, but is no better than guessing one value for all. The 16 free-energy barriers to a first reaction on metals were 26% off, mostly too low, which misses (rev-vdW-DF2 was 26% off, mostly too low, and misses). The 14 free-energy barriers to a layer's decomposition on metals were 51% off, mostly too high, which misses, and is no better than guessing one value for all (rev-vdW-DF2 was 50% off, and misses). The worst was four times too high, in a perfect layer that left its fragments no free site, and 3 more layers gave no value. The 10 chances that a precursor reacts at a collision were 4.2 decades off, too high in 8, which misses, and is no better than guessing one value for all (rev-vdW-DF2 was 4.0 decades off, too high in 8, and misses). About half of those references are our estimates from the dose that saturates a face, whereas the calculation is for its best site. The 12 chances that H₂ or CH₄ reacts at a collision with a metal were 1.6 decades off, too high in 12, which passes (rev-vdW-DF2 was 1.0 decades off, too high in 10, and passes). The 43 full layers' densities were 27% off, which misses. On metals the outcome was right for 42 of 43 molecules that react on heating, and 18 of 27 that leave whole, which misses. Another 5 of its slowest cases hadn't ended. No rate was checked for a precursor of Mo, Ru or Hf, on a native oxide, or for any precursor on a layer.", "The layer is one packing in a small periodic cell, on an ideal slab, and a missing molecule repeats in every cell. A real layer has a range of gaps, and boundaries and dirt, and can spread aside to make room. A co-reactant can also change it, as by hydrolysing a silane's remaining ligands. So these numbers don't say whether a real film grows. No barrier in a layer has been checked against a measurement.", "Forty cases on layers were searched again, from another seed and with twice the effort. In r²SCAN+rVV10, 76 bound states moved by 0.06 eV on average (5% of the binding), and three were lower by 0.2 to 0.9 eV. 126 reactions' tops moved by 0.15 eV (13% of their mean distance from the gas's level): 12 were lower by 0.2 to 1.3 eV, and 14 higher by 0.2 to 1.0. So the fastest rate at 250 °C moved over a hundredfold on 17 of 75 faces. Both searches share their potentials and their rules for sites, and can miss the same path.", "Outside the rates, energies are electronic ones, extrapolated to no smearing, with no zero-point, thermal or entropy terms and no spin–orbit coupling. They hold for this slab and coverage, and the slab's size wasn't varied for this case.", "These are calculated steps on ideal slabs, and no forecast of whether or where a film grows, even where the methods agree. A rule that we built on such steps called 22 of 50 published cases of selective deposition rightly (44%), where always saying “no selectivity” gets 25.", "The Al₂O₃ slab isn't in its lowest form. The values here count from the slab as it was prepared, unless they say otherwise."], "doubts": ["This is one patch of 1.1 nm² of one glass, whose sites differ from each other and from other patches'."], "on_the_full_layer": {"the_layer_alone": {"room_above_the_roomiest_site_Å": 3.1, "gap_eV": {"r²SCAN+rVV10": 4.03, "HSE06-D3(BJ)": 4.87}, "band_edges_from_the_vacuum_eV": {"r²SCAN+rVV10": {"highest_filled": -6.16, "lowest_empty": -2.14}, "HSE06-D3(BJ)": {"highest_filled": -6.79, "lowest_empty": -1.92}}, "dipole_e_Å": -0.26}, "binding": {"value": {"quantity": "adsorption energy of the whole precursor, which is negative where it binds", "eV": {"r²SCAN+rVV10": -0.72, "HSE06-D3(BJ)": -0.83, "optB88-vdW": -1.06, "rev-vdW-DF2": -0.71, "ωB97M-V": -0.77}, "agreement": "The slab's 5 methods with dispersion agree on the sign, and span 0.35 eV, or 49% of r²SCAN+rVV10's value."}, "held_by": "no bond or hydrogen bond, going by distances", "shortest_distances_Å": {"its C to an inhibitor's H": 2.72}, "height_of_its_Mo_above_the_undisturbed_layer's_highest_heavy_atom_Å": -2.4, "bader_charge_of_the_bound_molecule_e": -0.05}, "reactions": [{"sort": "loss of its CO to the gas", "equation": "Mo(CO)₆ → Mo(CO)₅* + CO"}], "not_searched": ["No attack on the inhibitor was searched, since none of the usual sorts suits it and this precursor."], "rates": {"celsius": [150, 250, 350], "gas_pressure_Pa": 10, "log10_collisions_with_a_site_per_second": [4.2, 4.2, 4.1], "the_whole_molecule": {"vibrations": "estimated", "entropy_of_adsorption_J_per_mol_K_at_250_C_and_1_bar": -162, "desorption": {"log10_prefactor_per_second_at_250_C": 16.4, "arrhenius_activation_energy_eV_at_250_C": {"r²SCAN+rVV10": 0.6, "rev-vdW-DF2": 0.6, "optB88-vdW": 0.94, "HSE06-D3(BJ)": 0.72, "ωB97M-V": 0.66}, "log10_rate_constant_per_second": {"r²SCAN+rVV10": [9.2, 10.6, 11.5], "rev-vdW-DF2": [9.2, 10.6, 11.5], "optB88-vdW": [5.2, 7.3, 8.8], "HSE06-D3(BJ)": [7.8, 9.5, 10.6], "ωB97M-V": [8.6, 10.1, 11.1], "spread": [4.0, 3.3, 2.7]}}, "log10_share_of_sites_taken_if_it_did_not_react": {"r²SCAN+rVV10": [-5.0, -6.4, -7.4], "rev-vdW-DF2": [-5.0, -6.5, -7.4], "optB88-vdW": [-1.0, -3.2, -4.7], "HSE06-D3(BJ)": [-3.6, -5.3, -6.5], "ωB97M-V": [-4.4, -5.9, -7.0], "spread": [4.0, 3.3, 2.7]}}, "reactions": [{"equation": "Mo(CO)₆ → Mo(CO)₅* + CO"}]}}, "on_the_layer_with_one_molecule_missing": {"the_layer_alone": {"room_above_the_roomiest_site_Å": 3.9, "gap_eV": {"r²SCAN+rVV10": 4.04, "HSE06-D3(BJ)": 4.89}, "band_edges_from_the_vacuum_eV": {"r²SCAN+rVV10": {"highest_filled": -6.15, "lowest_empty": -2.11}, "HSE06-D3(BJ)": {"highest_filled": -6.78, "lowest_empty": -1.88}}, "dipole_e_Å": -0.23}, "binding": {"origin": "It was proposed on the full layer, and DFT began from that layer's structures less the missing molecule, since the search here had found nothing as low.", "value": {"quantity": "adsorption energy of the whole precursor, which is negative where it binds", "eV": {"r²SCAN+rVV10": -0.57, "HSE06-D3(BJ)": -0.62, "optB88-vdW": -0.75, "rev-vdW-DF2": -0.51, "ωB97M-V": -0.61}, "agreement": "The slab's 5 methods with dispersion agree on the sign, and span 0.24 eV, or 42% of r²SCAN+rVV10's value."}, "held_by": "no bond or hydrogen bond, going by distances", "shortest_distances_Å": {"its O to an inhibitor's H": 2.51}, "height_of_its_Mo_above_the_undisturbed_layer's_highest_heavy_atom_Å": 1.1, "bader_charge_of_the_bound_molecule_e": -0.03}, "reactions": [{"sort": "loss of its CO to the gas", "equation": "Mo(CO)₆ → Mo(CO)₅* + CO"}], "not_searched": ["No attack on the inhibitor was searched, since none of the usual sorts suits it and this precursor."], "rates": {"celsius": [150, 250, 350], "gas_pressure_Pa": 10, "log10_collisions_with_a_site_per_second": [4.2, 4.2, 4.1], "the_whole_molecule": {"vibrations": "estimated", "entropy_of_adsorption_J_per_mol_K_at_250_C_and_1_bar": -162, "desorption": {"log10_prefactor_per_second_at_250_C": 16.4, "arrhenius_activation_energy_eV_at_250_C": {"r²SCAN+rVV10": 0.46, "rev-vdW-DF2": 0.39, "optB88-vdW": 0.64, "HSE06-D3(BJ)": 0.51, "ωB97M-V": 0.49}, "log10_rate_constant_per_second": {"r²SCAN+rVV10": [11.0, 12.0, 12.7], "rev-vdW-DF2": [11.7, 12.6, "at once"], "optB88-vdW": [8.8, 10.3, 11.2], "HSE06-D3(BJ)": [10.3, 11.5, 12.3], "ωB97M-V": [10.5, 11.7, 12.4], "spread": [2.9, 2.3, null]}}, "log10_share_of_sites_taken_if_it_did_not_react": {"r²SCAN+rVV10": [-6.8, -7.9, -8.6], "rev-vdW-DF2": [-7.5, -8.5, -9.1], "optB88-vdW": [-4.6, -6.1, -7.1], "HSE06-D3(BJ)": [-6.1, -7.3, -8.2], "ωB97M-V": [-6.3, -7.5, -8.3], "spread": [2.9, 2.4, 2.0]}}, "reactions": [{"equation": "Mo(CO)₆ → Mo(CO)₅* + CO"}]}}, "run_times": ["annealing of the layer with the learned potential PET-MAD and D3(BJ), 2 runs (177 to 210 atoms): 802 to 1,045 s each on 16 vCPUs (AMD EPYC, Intel Xeon).", "search for the precursor's poses on the layer with the learned potential PET-MAD and D3(BJ), 2 runs (190 to 223 atoms): 901 to 1,184 s each on 16 vCPUs (Intel Xeon).", "search for the precursor's reaction in the layer with the learned potential PET-MAD and D3(BJ), 2 runs (190 to 223 atoms): 3,366 to 3,737 s each on 16 vCPUs (Intel Xeon).", "r²SCAN+rVV10 relaxation of a molecule in the DFT code, with the learned potential PET-MAD choosing the steps, 2 runs (2 to 13 atoms): 14 to 85 s each on 8 vCPUs (AMD EPYC).", "r²SCAN+rVV10 single point of a molecule in the DFT code, with a search for lower electronic states, 2 runs (2 to 13 atoms): 18 to 46 s each on 8 vCPUs (AMD EPYC).", "r²SCAN+rVV10 relaxation, with the learned potential PET-MAD choosing the steps, 18 runs (177 to 223 atoms): 45 to 589 s each on 16 vCPUs (AMD EPYC, Intel Xeon).", "anneals by molecular dynamics, and relaxations with a learned potential, and not DFT, 4 runs (190 to 223 atoms): 149 to 190 s each on one shared H100.", "r²SCAN+rVV10 single point, with a search for lower electronic states, 10 runs (177 to 223 atoms): 45 to 312 s each on 16 vCPUs (AMD EPYC, Intel Xeon).", "r²SCAN+rVV10 held relaxation, with the learned potential PET-MAD choosing the steps (223 atoms): 299 s on 16 vCPUs (Intel Xeon).", "rev-vdW-DF2 single point, with a search for lower electronic states, 4 runs (177 to 210 atoms): 44 to 65 s each on 16 vCPUs (AMD EPYC, Intel Xeon).", "optB88-vdW single point, with a search for lower electronic states, 4 runs (177 to 210 atoms): 36 to 125 s each on 16 vCPUs (AMD EPYC, Intel Xeon).", "HSE06-D3(BJ) single point, with a search for lower electronic states, 4 runs (177 to 210 atoms): 201 to 622 s each on 16 vCPUs (AMD EPYC, Intel Xeon).", "ωB97M-V single point, with a search for lower electronic states, 4 runs (177 to 210 atoms): 801 to 1,808 s each on 16 vCPUs (AMD EPYC, Intel Xeon).", "rev-vdW-DF2 single point of a molecule in the DFT code, with a search for lower electronic states, 2 runs (2 to 13 atoms): 12 to 25 s each on 8 vCPUs (AMD EPYC).", "optB88-vdW single point of a molecule in the DFT code, with a search for lower electronic states, 2 runs (2 to 13 atoms): 10 to 25 s each on 8 vCPUs (AMD EPYC).", "HSE06-D3(BJ) single point of a molecule in the DFT code, with a search for lower electronic states (13 atoms): 9 s on one H200.", "ωB97M-V single point of a molecule in the DFT code, with a search for lower electronic states (13 atoms): 17 s on one H200.", "rev-vdW-DF2 single points on 2 structures in the DFT code, with a search for lower electronic states (223 atoms): 140 s on 16 vCPUs (Intel Xeon).", "optB88-vdW single points on 2 structures in the DFT code, with a search for lower electronic states (223 atoms): 249 s on 16 vCPUs (Intel Xeon).", "HSE06-D3(BJ) single points on 2 structures in the DFT code, with a search for lower electronic states (223 atoms): 700 s on 16 vCPUs (AMD EPYC).", "ωB97M-V single points on 2 structures in the DFT code, with a search for lower electronic states (223 atoms): 2,325 s on 16 vCPUs (AMD EPYC).", "r²SCAN+rVV10 search for a saddle in the DFT code, with the learned potential PET-MAD choosing the steps, 2 runs (190 atoms): 264 to 380 s each on 16 vCPUs (Intel Xeon).", "HSE06-D3(BJ) single point of a molecule in the DFT code, with a search for lower electronic states (2 atoms): 11 s on 8 vCPUs (AMD EPYC).", "ωB97M-V single point of a molecule in the DFT code, with a search for lower electronic states (2 atoms): 28 s on 8 vCPUs (AMD EPYC).", "rev-vdW-DF2 single points on 4 structures in the DFT code, with a search for lower electronic states (190 atoms): 952 s on 16 vCPUs (Intel Xeon).", "optB88-vdW single points on 4 structures in the DFT code, with a search for lower electronic states (190 atoms): 366 s on 16 vCPUs (AMD EPYC).", "HSE06-D3(BJ) single points on 4 structures in the DFT code, with a search for lower electronic states (190 atoms): 1,215 s on 16 vCPUs (Intel Xeon).", "ωB97M-V single points on 4 structures in the DFT code, with a search for lower electronic states (190 atoms): 3,323 s on 16 vCPUs (AMD EPYC)."]}